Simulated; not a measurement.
{"formula": "Tl2(IO3)3", "space_group": "P-1", "property": "electric field gradients and quadrupole couplings", "method": {"name": "r²SCAN", "program": "dft", "known_error": "In our tests on 74 crystals, 83 quadrupole couplings of various elements lay typically 10% from the measured ones, and within 25% four times in five, though small ones can be far off."}, "notes": ["The gradients are for atoms at rest. Vzz is the tensor's principal value of largest size. A coupling is the size of eQVzz/h, for the isotope's tabulated quadrupole moment Q (Stone, IAEA, INDC(NDS)-0833, 2021). A site's number counts its element's sites in the structure's order.", "Spin–orbit coupling is left out, which can move the gradients at and beside Tl and I. In our tests it moved some heavy elements' by next to nothing, and Bi's in Bi₂Se₃ by over half.", "We haven't compared a gradient at Tl1, Tl2 and Tl3 with measurement, so the known error doesn't cover it.", "The remaining notes are on the crystal's structure and ground state.", "The gap in r²SCAN is typically 20 to 30% too narrow, by our tests."], "values": {"sites": {"Tl1": {"Vzz_1e21_V_per_m2": 11.0, "asymmetry": 0.76}, "Tl2": {"Vzz_1e21_V_per_m2": 7.77, "asymmetry": 0.19}, "Tl3": {"Vzz_1e21_V_per_m2": 3.21, "asymmetry": 0.54}, "I1": {"Vzz_1e21_V_per_m2": -56.1, "asymmetry": 0.31, "Vzz_axis": "at 54° to its shortest bond (to O)", "isotope": "127I", "quadrupole_coupling_size_MHz": 933, "highest_NQR_line_MHz": 275}, "I2": {"Vzz_1e21_V_per_m2": -55.1, "asymmetry": 0.23, "Vzz_axis": "at 57° to its shortest bond (to O)", "isotope": "127I", "quadrupole_coupling_size_MHz": 916, "highest_NQR_line_MHz": 272}, "I3": {"Vzz_1e21_V_per_m2": -55.0, "asymmetry": 0.23, "Vzz_axis": "at 55° to its shortest bond (to O)", "isotope": "127I", "quadrupole_coupling_size_MHz": 916, "highest_NQR_line_MHz": 272}, "O1": {"Vzz_1e21_V_per_m2": 14.7, "asymmetry": 0.15, "isotope": "17O", "quadrupole_coupling_size_MHz": 9.09, "highest_NQR_line_MHz": 2.72}, "O2": {"Vzz_1e21_V_per_m2": 14.0, "asymmetry": 0.04, "isotope": "17O", "quadrupole_coupling_size_MHz": 8.64, "highest_NQR_line_MHz": 2.59}, "O3": {"Vzz_1e21_V_per_m2": 13.7, "asymmetry": 0.35, "isotope": "17O", "quadrupole_coupling_size_MHz": 8.5, "highest_NQR_line_MHz": 2.49}, "O4": {"Vzz_1e21_V_per_m2": 13.5, "asymmetry": 0.1, "isotope": "17O", "quadrupole_coupling_size_MHz": 8.35, "highest_NQR_line_MHz": 2.5}, "O5": {"Vzz_1e21_V_per_m2": 14.4, "asymmetry": 0.11, "isotope": "17O", "quadrupole_coupling_size_MHz": 8.94, "highest_NQR_line_MHz": 2.68}, "O6": {"Vzz_1e21_V_per_m2": 13.8, "asymmetry": 0.19, "isotope": "17O", "quadrupole_coupling_size_MHz": 8.55, "highest_NQR_line_MHz": 2.54}, "O7": {"Vzz_1e21_V_per_m2": 13.8, "asymmetry": 0.11, "isotope": "17O", "quadrupole_coupling_size_MHz": 8.56, "highest_NQR_line_MHz": 2.56}, "O8": {"Vzz_1e21_V_per_m2": 14.4, "asymmetry": 0.26, "isotope": "17O", "quadrupole_coupling_size_MHz": 8.9, "highest_NQR_line_MHz": 2.64}, "O9": {"Vzz_1e21_V_per_m2": 14.8, "asymmetry": 0.3, "isotope": "17O", "quadrupole_coupling_size_MHz": 9.14, "highest_NQR_line_MHz": 2.69}}}, "structure": {"cell": {"a": 7.129, "b": 7.147, "c": 10.664, "alpha": 87.61, "beta": 72.51, "gamma": 72.22}, "sites": [["Tl", "1a", 0, 0, 0], ["Tl", "1e", 0.5, 0.5, 0], ["Tl", "2i", 0.1652, 0.0381, 0.5979], ["I", "2i", 0.034, 0.5246, 0.8108], ["I", "2i", 0.4129, 0.4474, 0.3686], ["I", "2i", 0.4463, 0.9645, 0.1926], ["O", "2i", 0.0426, 0.5487, 0.3213], ["O", "2i", 0.081, 0.2112, 0.1817], ["O", "2i", 0.1577, 0.5466, 0.0491], ["O", "2i", 0.2859, 0.1461, 0.8118], ["O", "2i", 0.3219, 0.8375, 0.326], ["O", "2i", 0.3384, 0.5608, 0.61], ["O", "2i", 0.4145, 0.1987, 0.4112], ["O", "2i", 0.4335, 0.827, 0.0536], ["O", "2i", 0.4665, 0.6195, 0.8097]], "relaxed_in": "r²SCAN", "starting_structure": "a calculated one from the Materials Project"}, "ground_state": {"method": "r²SCAN", "program": "dft", "energy_above_hull_meV_per_atom": 0, "magnetic_order": "none"}, "notes_on_the_results": {"notes": ["By Löwdin's projections, I1's p orbital along the axis of Vzz holds 1.16 electrons, and the two across it 0.84 each on average; I2's p orbital along the axis of Vzz holds 1.13 electrons, and the two across it 0.84 each on average; I3's p orbital along the axis of Vzz holds 1.16 electrons, and the two across it 0.84 each on average. These counts move charge from anions to cations, so they compare only between sites with like neighbours, and to about 0.03 electron. In our tests such counts followed large changes of a gradient, but not always those of about 10%."]}, "run_times": {"this_property": ["r²SCAN single point with electric field gradients (28 atoms, 90 k-points): 29 s on 16 vCPUs (Intel Xeon).", "r²SCAN single point (28 atoms, 90 k-points): 34 s on 16 vCPUs (AMD EPYC).", "Together these used 17 vCPU-minutes."]}}